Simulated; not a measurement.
{"formula": "Y2RuGa", "space_group": "P4/mmm", "property": "electric field gradients and quadrupole couplings", "method": {"name": "r²SCAN", "program": "dft", "known_error": "In our tests on 74 crystals, 83 quadrupole couplings of various elements lay typically 10% from the measured ones, and within 25% four times in five, though small ones can be far off."}, "notes": ["The gradients are for atoms at rest. Vzz is the tensor's principal value of largest size. A coupling is the size of eQVzz/h, for the isotope's tabulated quadrupole moment Q (Stone, IAEA, INDC(NDS)-0833, 2021)."], "caution": "Some of these results are doubtful; see the notes after them.", "values": {"sites": {"Y": {"Vzz_1e21_V_per_m2": -0.01}, "Ru": {"Vzz_1e21_V_per_m2": 4.24, "asymmetry": 0.0, "isotope": "101Ru", "quadrupole_coupling_size_MHz": 47.2, "highest_NQR_line_MHz": 14.2}, "Ga": {"Vzz_1e21_V_per_m2": -0.63, "asymmetry": 0.0, "Vzz_axis": "along c", "isotope": "69Ga", "quadrupole_coupling_size_MHz": 2.61, "highest_NQR_line_MHz": 1.3}}}, "structure": {"cell": {"a": 3.489, "c": 6.99}, "sites": [["Y", "2g", 0, 0, 0.2334], ["Ru", "1c", 0.5, 0.5, 0], ["Ga", "1d", 0.5, 0.5, 0.5]], "relaxed_in": "r²SCAN", "starting_structure": "a calculated one, made by putting other elements into a structure from the Materials Project or the Crystallography Open Database and relaxing it with the learned potential PET-OMat"}, "ground_state": {"method": "r²SCAN", "program": "dft", "energy_above_hull_meV_per_atom": 41, "magnetic_order": "none"}, "notes_on_the_results": {"notes": ["By Löwdin's projections, Ga's p orbital along the axis of Vzz holds 0.84 electrons, and the two across it 0.77 each on average. These counts move charge from anions to cations, so they compare only between sites with like neighbours, and to about 0.03 electron. In our tests an imbalance of under 0.2 electron followed the gradient poorly.", "At Y and Ru, a coarser mesh of k-points may change the gradient by up to a quarter, or by 0.04 × 10²¹ V/m² where it is small.", "At Y the asymmetry comes out as 0.00. Only Vzz is given as a value, and it shows only that the gradient is near zero, since in a metal so small a one may be mostly the k-mesh's noise.", "The remaining notes are on the crystal's structure and ground state.", "Learned potentials relaxed some other structures of this formula and put them higher, and DFT didn't calculate them, so one may still be lower."]}, "run_times": {"this_property": ["r²SCAN single point with electric field gradients (4 atoms, 11,264 k-points): 13 s on 16 vCPUs (AMD EPYC).", "r²SCAN single point with electric field gradients (4 atoms, 4,624 k-points): 24 s on 4 vCPUs (AMD EPYC).", "r²SCAN single point (4 atoms, 2,560 k-points): 19 s on 4 vCPUs (AMD EPYC).", "Together these used 6.3 vCPU-minutes."]}}